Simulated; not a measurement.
{"formula": "PbO2", "space_group": "Pbcn", "property": "point defect", "of": {"defect": "Al on Pb's site"}, "method": {"name": "HSE06 supercell at one k-point, with the atoms held where r²SCAN left them after a search in PBEsol, and corrected for its size", "program": "VASP 6.6.1, with our DFT code for the band gap and the permittivities, and pydefect 0.10.1 for the correction", "known_error": "Only two deep acceptors' levels were checked, which were 0.06 and 0.13 eV deeper than measured; those tests had no host whose gap r²SCAN closes."}, "notes": ["Charges from +3 to −1 were calculated, in a supercell of 48 atoms whose images lie 9.5 Å apart. There, at one mean-value k-point, away from Γ, VASP relaxed 18 defect structures with PBEsol, and then, with r²SCAN, the best at each charge that the defect held. A relaxation stops, often at its first step in the second functional, once it is predicted to gain under 4 meV more in the first or 8 meV in the second, and that gain is counted. One that runs out of steps may have up to 50 meV left. The size correction (after Kumagai and Oba) uses a static permittivity of 18 to 23 by axis, from our DFT code's perturbation theory with r²SCAN. That functional gives this crystal next to no gap, so the permittivity is a rough one, from a coarse k-mesh that avoids the points of high symmetry, and with the response to a field in HSE06.", "VASP then ran HSE06 on one of the defect's structures and on the perfect cell, with the atoms held. Those are the states that were stable in r²SCAN or might become so, and the hybrid hasn't tested any other charge. The valence-band top is the perfect cell's highest level, moved by r²SCAN's step from its k-point to the true top, and the gap of 0.2 eV is HSE06's by our DFT code.", "This Al has no valence electron left to give once the defect's charge is −1, so at +3 the further holes are on the host's atoms. Only the nearest neighbours are listed, so longer bonds may be left out.", "The values leave out spin–orbit coupling."], "caution": "Some of these results are doubtful; see the notes after them.", "values": {"host_band_gap_eV": 0.2, "stable_charges": null, "transition_levels": [{"charges": "+1/0", "above_valence_band_eV": null, "below_conduction_band_eV": null}]}, "structure": {"cell": {"a": 5.044, "b": 5.949, "c": 5.479}, "sites": [["Pb", "4c", 0, 0.179, 0.25], ["O", "8d", 0.2325, 0.0958, 0.5722]], "relaxed_in": "r²SCAN", "starting_structure": "a measured one from the Crystallography Open Database"}, "ground_state": {"method": "r²SCAN", "program": "our DFT code", "energy_above_hull_meV_per_atom": 0, "magnetic_order": "none"}, "notes_on_the_results": {"notes": ["As the Fermi level rises through the gap, the defect's charge seems to go from +1 to 0. (+1/0) isn't settled: at a charge of +1, a further electron may well be held like the one before it, but this method can't show by how much. It isn't known whether the defect can turn negative.", "Counting from the valence-band top, the study from r²SCAN's energies, in the same gap, has (+1/0) not settled. Not all of that study's levels are settled.", "At a charge of +3, it has 5 O at 1.74 to 2.11 Å, where Pb had 6 O at 2.14 to 2.24 Å (of which 1 O is now 2.65 Å away), and lies 0.8 Å off the site, and one O atom has moved 1.9 Å off its site, and two O have formed a bond of 1.40 Å.", "At a charge of +3, HSE06 leaves a force of 1.4 eV/Å, net of any in the perfect cell, on an atom of a localised state that misses being stable by 0.09 eV, so that state might gain up to some tenths of an eV by relaxing.", "Not every starting structure settled in the search for a distortion that traps an electron at a charge of +3, so a lower state at a charge of +2 may have been missed.", "In r²SCAN the crystal's bands meet or nearly do, so its step to the valence-band top is rough.", "Another form of this crystal is 2 meV per atom lower, so this one may be unstable to a distortion that this supercell can't hold.", "The remaining notes are on the crystal's structure and ground state.", "The ground state's bands, in r²SCAN, touch or overlap only slightly, and that functional can close a real gap."]}, "run_times": {"this_property": ["Our DFT code, r²SCAN single point (12 atoms, 54 k-points): 4 s on 4 vCPUs (AMD EPYC 9R45).", "Our DFT code, HSE06 single point with band energies, 3 runs (12 atoms, 108 k-points, bands at 4 k-points): 75 to 94 s each on 16 vCPUs (AMD EPYC), summing to 4.3 min.", "Our DFT code, r²SCAN single point with band energies (12 atoms, 108 k-points, bands at 4 k-points): 5 s on 4 vCPUs (AMD EPYC 9R45).", "Our DFT code, r²SCAN DFPT permittivity and Born charges with their ground state, stopped by an error (12 atoms, 54 k-points): 2.1 min on 16 vCPUs (AMD EPYC).", "Our DFT code, HSE06 DFPT permittivity and Born charges with their ground state (12 atoms, 54 k-points): 6.7 min on 16 vCPUs (Intel Xeon 6975P-C).", "Our DFT code, r²SCAN DFPT Γ-point phonons with their ground state (12 atoms, 54 k-points): 12 min on 16 vCPUs (Intel Xeon).", "pydefect, finite-size charge corrections, 20 runs: 2 to 3 s each on 4 vCPUs (AMD EPYC), summing to 44 s.", "Its runs, timed or not, include those on the perfect crystal, and the semilocal search for the defect's structures."]}}